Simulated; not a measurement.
{"formula": "Fr4Sr3F10", "space_group": "I4/mmm", "property": "electric field gradients and quadrupole couplings", "method": {"name": "r²SCAN", "program": "dft", "known_error": "In our tests on 74 crystals, 83 quadrupole couplings of various elements lay typically 10% from the measured ones, and within 25% four times in five, though small ones can be far off."}, "notes": ["The gradients are for atoms at rest. Vzz is the tensor's principal value of largest size. A coupling is the size of eQVzz/h, for the isotope's tabulated quadrupole moment Q (Stone, IAEA, INDC(NDS)-0833, 2021). A site's number counts its element's sites in the structure's order.", "We haven't compared a gradient at Fr1 and Fr2 with measurement, so the known error doesn't cover it.", "The values leave out spin–orbit coupling.", "The remaining notes are on the crystal's structure and ground state.", "Nearly all the compounds of Fr from which the hull is built are copies of like elements' compounds, so a missing competing phase is likelier than usual.", "The gap of a halide in r²SCAN is typically 25 to 35% too narrow, by our tests.", "With spin–orbit coupling a gap in r²SCAN is usually too narrow, so it needn't be nearer the real one than the gap without."], "structure": {"cell": {"a": 4.779, "c": 34.382}, "sites": [["Fr", "4e", 0, 0, 0.2953], ["Fr", "4e", 0, 0, 0.4307], ["Sr", "2a", 0, 0, 0], ["Sr", "4e", 0, 0, 0.1397], ["F", "4c", 0, 0.5, 0], ["F", "4e", 0, 0, 0.0697], ["F", "4e", 0, 0, 0.2092], ["F", "8g", 0, 0.5, 0.1388]], "relaxed_in": "r²SCAN", "starting_structure": "a guess, made by putting other elements into another crystal's structure, with its cell estimated from like compounds, by learned potentials and a fit to DFT's volumes"}, "values": {"sites": {"Fr1": {"Vzz_1e21_V_per_m2": -11.9, "asymmetry": 0.0}, "Fr2": {"Vzz_1e21_V_per_m2": 0.94, "asymmetry": 0.0}, "Sr1": {"Vzz_1e21_V_per_m2": 0.24, "asymmetry": 0.0, "Vzz_axis": "along c (towards a neighbouring F)", "isotope": "87Sr", "quadrupole_coupling_size_MHz": 1.78, "highest_NQR_line_MHz": 0.297}, "Sr2": {"Vzz_1e21_V_per_m2": -0.31, "asymmetry": 0.0, "Vzz_axis": "along c (towards a neighbouring F)", "isotope": "87Sr", "quadrupole_coupling_size_MHz": 2.31, "highest_NQR_line_MHz": 0.384}, "F1": {"Vzz_1e21_V_per_m2": -0.42, "asymmetry": 0.08}, "F2": {"Vzz_1e21_V_per_m2": -0.32, "asymmetry": 0.0}, "F3": {"Vzz_1e21_V_per_m2": -0.92, "asymmetry": 0.0}, "F4": {"Vzz_1e21_V_per_m2": -0.39, "asymmetry": 0.31}}}, "ground_state": {"method": "r²SCAN", "program": "dft", "energy_above_hull_meV_per_atom": 5, "magnetic_order": "none"}, "run_times": {"this_property": ["r²SCAN single point with electric field gradients (17 atoms, 128 k-points): 32 s on 4 vCPUs (Intel Xeon)."]}}